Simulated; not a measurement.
{"formula": "LiZnPO4", "space_group": "Cc", "property": "the electronic and static permittivities, Born charges and optical vibrations at Γ", "method": {"name": "the dielectric response, starting from the crystal as relaxed in HSE06+D3", "program": "our DFT code", "run_in": "HSE06+D3", "as_run": ["Our DFT code calculated the response to a field and the vibrations at Γ by perturbation theory in HSE06+D3, for the relaxed crystal. The force constants come from a coarser k-mesh than usual, and are corrected by the change that r²SCAN shows between the two."], "by_quantity": ["birefringence: HSE06+D3, of the electrons alone, at long wavelengths; in size", "refractive index: HSE06+D3, of the electrons alone, at long wavelengths"], "in_general": "Perturbation theory gives the electronic permittivity and, except in most magnets, the Born charges. Where it can't take the ground state's functional, another stands in. Harmonic vibrations give the ions' part. Against measurements, r²SCAN's electronic permittivity was typically 5% off (HSE06's 2%), at worst 31% high or 66% low, and the top frequency 3%. Across 120 crystals, r²SCAN's static permittivity was typically 4% off below 20, and 21% above. Our DFT code gives the electrons' response and force constants. A repeat uses VASP. Our own scripts take slopes where runs give only forces or Berry phases, impose symmetry and sum rules, find the modes, and apply Gonze and Lee's formulas."}, "notes": ["Our DFT code calculated the response to a field and the vibrations at Γ by perturbation theory in HSE06+D3, for the relaxed crystal. The force constants come from a coarser k-mesh than usual, and are corrected by the change that r²SCAN shows between the two."], "values": {"electronic_permittivity": 2.51, "static_permittivity": 5.5, "refractive_index": 1.583, "birefringence": 0.011, "lowest_optical_vibration_at_Γ_in_cm⁻¹": 49, "highest_vibration_at_Γ_without_the_longitudinal_shift_in_cm⁻¹": 1162, "highest_vibration_at_Γ_with_the_longitudinal_shift_in_cm⁻¹": 1174}, "structure": {"cell": {"a": 17.14, "b": 9.652, "c": 16.914, "beta": 111.23}, "sites": [["Li", "4a", 0, 0.0364, 0], ["Li", "4a", 0.027, 0.4338, 0.4984], ["Li", "4a", 0.0369, 0.3229, 0.7476], ["Li", "4a", 0.0686, 0.2082, 0.2489], ["Li", "4a", 0.2461, 0.2898, 0.9986], ["Li", "4a", 0.2809, 0.1883, 0.4987], ["Li", "4a", 0.2874, 0.0738, 0.7482], ["Li", "4a", 0.3178, 0.4575, 0.2492], ["Zn", "4a", 0.1205, 0.2098, 0.6236], ["Zn", "4a", 0.1535, 0.3212, 0.1237], ["Zn", "4a", 0.1627, 0.4327, 0.3726], ["Zn", "4a", 0.1891, 0.0376, 0.8725], ["Zn", "4a", 0.3711, 0.0395, 0.123], ["Zn", "4a", 0.4028, 0.426, 0.624], ["Zn", "4a", 0.4103, 0.3144, 0.8727], ["Zn", "4a", 0.4421, 0.2103, 0.373], ["P", "4a", 0.1883, 0.0353, 0.0606], ["P", "4a", 0.2169, 0.4328, 0.5626], ["P", "4a", 0.2214, 0.3163, 0.8096], ["P", "4a", 0.2529, 0.2126, 0.3113], ["P", "4a", 0.4361, 0.2866, 0.0605], ["P", "4a", 0.4685, 0.1833, 0.5626], ["P", "4a", 0.4732, 0.067, 0.8091], ["P", "4a", 0.5008, 0.4644, 0.3113], ["O", "4a", 0.0147, 0.1921, 0.825], ["O", "4a", 0.0146, 0.2464, 0.6386], ["O", "4a", 0.0442, 0.412, 0.0785], ["O", "4a", 0.0522, 0.3456, 0.3252], ["O", "4a", 0.0778, 0.026, 0.2984], ["O", "4a", 0.1112, 0.0272, 0.5727], ["O", "4a", 0.1378, 0.3462, 0.547], ["O", "4a", 0.1465, 0.4141, 0.7914], ["O", "4a", 0.1733, 0.2462, 0.2347], ["O", "4a", 0.1739, 0.1913, 0.0449], ["O", "4a", 0.2021, 0.4771, 0.9834], ["O", "4a", 0.2057, 0.0301, 0.4859], ["O", "4a", 0.2067, 0.2173, 0.7346], ["O", "4a", 0.2317, 0.2261, 0.8877], ["O", "4a", 0.2347, 0.4697, 0.1388], ["O", "4a", 0.2406, 0.2773, 0.3892], ["O", "4a", 0.2643, 0.0558, 0.3255], ["O", "4a", 0.266, 0.0063, 0.1404], ["O", "4a", 0.2928, 0.3378, 0.5787], ["O", "4a", 0.3006, 0.4031, 0.8262], ["O", "4a", 0.33, 0.2716, 0.2976], ["O", "4a", 0.3592, 0.2246, 0.073], ["O", "4a", 0.3893, 0.0963, 0.5457], ["O", "4a", 0.3977, 0.1634, 0.7913], ["O", "4a", 0.4217, 0.5041, 0.734], ["O", "4a", 0.424, 0.4433, 0.0461], ["O", "4a", 0.4502, 0.2239, 0.9831], ["O", "4a", 0.4576, 0.0325, 0.2343], ["O", "4a", 0.4564, 0.2773, 0.4857], ["O", "4a", 0.4858, 0.022, 0.3884], ["O", "4a", 0.4863, 0.4723, 0.8883], ["O", "4a", 0.4847, 0.2783, 0.6398]], "relaxed_in": "HSE06+D3", "starting_structure": "a measured one from the Crystallography Open Database"}, "notes_on_the_results": {"notes": ["Electronic permittivity ε∞, with the ions held: 2.51 along b, and from 2.49 to 2.52 in the plane of a and c, with a mean of 2.51. Well below the gap and above the vibrations, the mean gives a refractive index of 1.583, and the birefringence is 0.011.", "Born charges in e, as means over directions, with their range over an element's sites: Li +1.06 to +1.07, Zn +2.11 to +2.13, P +3.32 to +3.35, O −1.66 to −1.60.", "Static permittivity, with the ions free and the cell held: 5.56 along b, and from 5.25 to 5.73 in the plane of a and c, with a mean of 5.51. Of the 3.01 that the ions add to the mean, 0.16 comes from the vibration at 212 cm⁻¹ (kinetic energy 50% O and 39% Zn). The lowest vibration that adds 0.1 or more is at 168 cm⁻¹ (68% O and 20% Zn), and adds 0.11. The polar vibrations' mean frequency, weighted by what each adds and taken over inverse squares, is 244 cm⁻¹. That leaves out those under 97 cm⁻¹, which together add only 0.10.", "Optical vibrations at Γ, without the longitudinal shift, run from 49 to 1162 cm⁻¹, and number 333. The lowest one's kinetic energy is 44% Zn, 35% O and 18% P, and the highest one's 57% O and 43% P. With the field that a long polar wave brings, the highest frequency in any direction is 1174 cm⁻¹."]}, "run_times": {"this_calculation": ["Our DFT code, HSE06+D3 DFPT Γ-point phonons with their ground state (112 atoms, 3 k-points): 2.8 h on 32 vCPUs (AMD EPYC).", "Our DFT code, r²SCAN DFPT Γ-point phonons with their ground state, 2 runs (112 atoms): 24 min (3 k-points) and 39 min (15 k-points) on 16 vCPUs.", "Our DFT code, HSE06 single point (112 atoms, 3 k-points): 2.2 min on 16 vCPUs (Intel Xeon).", "Our DFT code, HSE06 DFPT permittivity and Born charges with their ground state (112 atoms, 3 k-points): 29 min on 32 vCPUs (AMD EPYC).", "Together these used 123 vCPU-hours."]}}